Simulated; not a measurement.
{"formula": "C8H16O4", "space_group": "I4", "property": "Bader charges", "method": {"name": "r²SCAN+rVV10, with Bader's analysis of the density", "program": "our DFT code", "known_error": "In our tests on over 100 crystals, our DFT code's and VASP's mean charges of an element differed by 0.01 e in the median, and by about 0.3 e at most, in perchlorates, where our DFT code's match a calculation with all the electrons."}, "notes": ["Sites are numbered by element in the order of the structure's list, and are given only where an element's atoms differ by 0.05 e or more.", "A Bader charge is not an oxidation state: in a salt it's usually smaller, and in an alloy it also counts how the atoms share the space.", "Our own script averages the atoms' charges, and gives any maximum of the density on a bond between two like atoms of a non-metal or metalloid to those atoms.", "The remaining notes are on the crystal's structure and ground state.", "In a crystal of molecules, the gap in r²SCAN+rVV10 was typically 35 to 45% narrower than by G₀W₀ in our tests."], "caution": "The crystal's structure or ground state is in some doubt; see the notes after the results.", "values": {"mean_charges_e": {"C": 0.49, "H": 0.04, "O": -1.14}, "charges_of_unlike_sites_e": {"C1": 1.0, "C2": -0.02}, "mean_basin_volumes_Å3": {"C": 7.5, "H": 6.3, "O": 12.8}}, "structure": {"cell": {"a": 10.316, "c": 3.996}, "sites": [["C", "8c", 0.0492, 0.1583, 0], ["C", "8c", 0.0922, 0.2951, 0.073], ["H", "8c", 0.0221, 0.364, 0.9723], ["H", "8c", 0.0428, 0.1378, 0.7308], ["H", "8c", 0.0983, 0.3086, 0.3436], ["H", "8c", 0.1869, 0.3144, 0.9633], ["O", "8c", 0.0749, 0.8575, 0.1455]], "relaxed_in": "r²SCAN+rVV10", "starting_structure": "a measured one from the Crystallography Open Database"}, "ground_state": {"method": "r²SCAN+rVV10", "program": "our DFT code", "energy_above_hull_meV_per_atom": 154, "magnetic_order": "none"}, "notes_on_the_results": {"notes": ["The remaining notes are on the crystal's structure and ground state.", "Its volume ends 6% smaller than in the measured structure from which it began. The calculation leaves out thermal and zero-point expansion.", "Another structure of this formula, a measured one (COD 7225252) in space group P-1, made of separate C₄H₈O₂ molecules, lies 23 meV per atom below the crystal."]}, "run_times": {"this_property": ["Our DFT code, r²SCAN+rVV10 single point with Bader charges (28 atoms, 180 k-points): 8 s on 16 vCPUs (AMD EPYC)."]}}